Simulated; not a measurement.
{"molecule": "TiCpH", "what": "How (cyclopentadienyl)hydridotitanium ionises, takes up an electron and breaks into ions, in the gas", "formula": "C5H6Ti", "ligands": {"Cp": "cyclopentadienyl"}, "about": "Each species is calculated as one molecule in vacuum, in its lowest form found. Molecules are chosen to fill series, and some have never been made.", "series": ["The ions of MCpH, in the gas", "The ions of TiHX, in the gas", "The ions of TiCpX, in the gas", "The ions of TiCp₂₋ₙHₙ, in the gas", "The ions of TiCpHₙ, in the gas", "Ions by the loss of Cp from MCpH, in the gas", "Ions by the loss of X from TiHX, in the gas", "Ions by the loss of Cp from TiCpX, in the gas", "Ions by the loss of Cp from TiCpHₙ, in the gas", "Ions by the loss of H from MCpH, in the gas", "Ions by the loss of H from TiHX, in the gas", "Ions by the loss of X from TiCpX, in the gas", "Ions by the loss of H from TiCpHₙ, in the gas"], "method": {"program": "PySCF 2.15.1, with density fitting. Our own code converges most of its orbitals, by direct minimisation, moves the atoms, and does some of its sums in a faster order.", "structures": "Relaxed in ωB97X-D3(BJ) and def2-TZVP (def2-SVP on C and H past 12 atoms), with core potentials beyond Kr, and with diffuse s and p functions for an anion. Differences of its forces gave the harmonic vibrations. Hirshfeld's charges and spins rest on spherical, spin-restricted Hartree–Fock atoms in their ground configurations, with fractional fillings.", "search": "A neutral's shapes, conformers and spins were searched with the learned potential OrbMol-v2, and then with DFT. Each ion was relaxed in its likely spins, first in def2-SVP, from the neutral's structure, from forms that the potential proposed and, with up to 8 atoms, from stretched and bent ones. It's the lowest form that any start reached, even if its bonds changed. Other isomers weren't searched for, and may lie lower.", "energies": "Differences of single points on those structures, with all electrons and scalar relativity (X2C), in x2c-TZVPPall with diffuse s, p and d functions (on H, x2c-TZVPall with a diffuse s). Each electronic state is the lowest found in ωB97X-D3(BJ), and the other methods start from it. Open shells are unrestricted, and so is a singlet where that was found to lower it. The main method is ωB97M-V, whose VV10 term is added after convergence, and B2GP-PLYP is a double hybrid. Each species has the spin that is lowest in ωB97M-V, unless all three other functionals put another lower. PBE0, and r²SCAN more so, tend to spread a hole or an extra electron too widely, which makes such ions too stable. An anion counts only if it holds its electron, in ωB97M-V and at its own structure, since the energy of one that doesn't depends on the basis.", "CCSD(T)": "On BHandHLYP's determinant of the same state, in x2c-QZVPPall with diffuse s to f functions (on H, x2c-TZVPPall with diffuse s and p). The empty orbitals are cut to the natural ones with fillings over about 10⁻⁴, and MP2 adds the rest. The valence is correlated, with the outer core of groups 1 to 12 and the filled d shell of groups 13 and 14. It isn't extrapolated to a complete basis.", "shared_terms": "Every method's value includes the same spin–orbit shift, from two-component X2C with Boettger's screening, in a split-valence basis, with 30% exact and 70% non-collinear Slater exchange, whose spin part is scaled where a transition metal's spin would otherwise change. In tests that scaling itself lowered a state by up to 0.14 eV (2% of an ionisation energy), and which states had it isn't recorded. The shift can also miss much of a degenerate level's lowering, which matters most in small radicals of heavy metals. Adiabatic values and thresholds are for 0 K, with the same unscaled zero-point energies. Vertical ones have none. An affinity is positive where the anion lies below the neutral.", "neutrals_whose_search_was_refined_in_PBE0-D3(BJ)_in_dft": ["TiH", "Cp"]}, "checks_against_measurements": ["On 24 measured vertical ionisation energies of transition metals' compounds (d⁰ and d¹⁰ halides and oxides, metallocenes and two carbonyls), ωB97M-V is off by a mean of 0.22 eV (2.3%), which passes the limit of 5% that was set beforehand, as do its trends. It had no case like this one, so this counts as unchecked.", "On 23 measured adiabatic ionisation energies of transition metals' compounds (small oxides, carbonyls, Cp compounds and three monofluorides), ωB97M-V is off by a mean of 0.22 eV (2.9%), which passes the limit of 5% that was set beforehand, as do its trends. It had no case like this one, so this counts as unchecked.", "On 36 measured adiabatic electron affinities of transition metals' compounds (mostly oxides and carbonyls, with only two halides), ωB97M-V is off by a mean of 0.20 eV (9.8%), which passes the limit of 12% that was set beforehand, as do its trends. It had no case like this one, so this counts as unchecked.", "On 14 measured vertical detachment energies (two thirds of them of metal halides' closed-shell anions), ωB97M-V is off by a mean of 0.13 eV (2.7%), but that is too few to judge. It gave no value for 1 more. Its mean signed error is -2.0%, and its largest is 0.22 eV. Its differences between related molecules are 17% off, and 5 of the 5 that are clearly not zero have the right sign. The other methods' mean errors are PBE0-D3(BJ) 11.1% on 14, r²SCAN-D4 15.0% on 14, B2GP-PLYP-D3(BJ) 5.4% on 14, CCSD(T) 1.2% on 14.", "On 16 measured thresholds of dissociative ionisation (of halomethanes, three hydrides and three carbonyls), ωB97M-V is off by a mean of 0.25 eV (2.1%), which passes the limit of 3% that was set beforehand, as do its trends. It had no case like this one, so this counts as unchecked.", "Vertical affinities and the other thresholds have no check of their own."], "check_of_the_search": "120 of these molecules, of up to 25 atoms, were drawn at random and calculated again from other starts, with twice the search. Of 63 main-group ones, 59 kept their ionisation energies and adiabatic affinity within 0.05 eV (about 0.5% of an ionisation energy), and in 1 a value changed by over 0.2 eV or only one search found the ion. Of 57 with a transition metal, 54 kept their ionisation energies and adiabatic affinity within 0.05 eV (about 0.5% of an ionisation energy), and in none a value changed by over 0.2 eV or only one search found the ion.", "check_in_a_second_code": "Psi4 1.11 repeated ωB97M-V's single points for 56 small molecules drawn at random, from its own first guess and with no search for the electronic state. Of 99 adiabatic ionisation energies and affinities, 88 agree within 0.02 eV (about 0.2% of an ionisation energy, or 1% of an affinity), and 9 differ by over 0.1 eV. In 8 of those Psi4's total energies are the higher, as they would be if it stopped in a higher state. The median difference is 0.3 meV. ", "doubts": ["Some of these results are doubtful; see the notes after them."], "ionisation": {"vertical_ionisation_energy": {"eV": {"ωB97M-V": 6.68, "PBE0-D3(BJ)": 6.63, "r²SCAN-D4": 6.59, "B2GP-PLYP-D3(BJ)": 6.63, "CCSD(T)": 6.7}, "agreement": "They agree on its sign, and span 0.11 eV (2% of ωB97M-V's).", "of_which_eV": {"spin–orbit": 0.0}}, "adiabatic_ionisation_energy": {"eV": {"ωB97M-V": 6.61, "PBE0-D3(BJ)": 6.57, "r²SCAN-D4": 6.54, "B2GP-PLYP-D3(BJ)": 6.59, "CCSD(T)": 6.63}, "agreement": "They agree on its sign, and span 0.09 eV (1% of ωB97M-V's).", "of_which_eV": {"zero-point": 0.06, "spin–orbit": 0.0}}, "the_ion's_relaxation_from_the_neutral's_structure_in_ωB97M-V_eV": -0.13, "the_orbital_that_is_emptied_in_ωB97M-V": {"percent_on": {"Ti 3d": 60, "Ti 4s": 28, "H 1s": 8}, "rms_radius_Å": 1.5, "without_that_electron_it_is_a": "doublet"}}, "attachment": {"vertical_electron_affinity": {"eV": {"ωB97M-V": 0.09, "PBE0-D3(BJ)": 0.29, "r²SCAN-D4": 0.44, "B2GP-PLYP-D3(BJ)": 0.15, "CCSD(T)": 0.17}, "agreement": "They agree on its sign, and span 0.35 eV (389% of ωB97M-V's).", "of_which_eV": {"spin–orbit": 0.0}}, "adiabatic_electron_affinity": {"eV": {"ωB97M-V": 0.18, "PBE0-D3(BJ)": 0.36, "r²SCAN-D4": 0.5, "B2GP-PLYP-D3(BJ)": 0.21, "CCSD(T)": 0.24}, "agreement": "They agree on its sign, and span 0.32 eV (178% of ωB97M-V's).", "of_which_eV": {"zero-point": 0.05, "spin–orbit": 0.0}}, "anion's_vertical_detachment_energy": {"eV": {"ωB97M-V": 0.18, "PBE0-D3(BJ)": 0.37, "r²SCAN-D4": 0.52, "B2GP-PLYP-D3(BJ)": 0.22, "CCSD(T)": 0.24}, "agreement": "They agree on its sign, and span 0.34 eV (189% of ωB97M-V's).", "of_which_eV": {"spin–orbit": 0.0}}, "the_ion's_relaxation_from_the_neutral's_structure_in_ωB97M-V_eV": -0.03, "the_extra_electron's_orbital_in_the_relaxed_anion_in_ωB97M-V": {"percent_on": {"Ti 3d": 88, "C 2p": 11}, "rms_radius_Å": 1.4, "without_that_electron_it_is_a": "triplet"}}, "breaking": {"a_threshold_is": "The least energy that an electron has to bring, for two parts at rest in their lowest forms. An ion can appear later than that, since no barrier or rate of breaking is calculated, and attachment happens only at the molecule's resonances, which aren't calculated either. A negative threshold means that the step gives out energy. To break a bond into neutrals or an ion pair, an electron usually has to excite the molecule first, which can take several eV more than the energy given. Only the breaks that are listed were calculated, and another, such as one within a ligand or the loss of H2 or HX, may need less.", "breaks": [{"parts": [{"species": "TiH", "name": "titanium monohydride", "spins": {"TiH": "quartet", "TiH⁺": "triplet", "TiH⁻": "triplet"}, "in_ωB97M-V_eV": {"adiabatic ionisation energy": 6.5, "adiabatic electron affinity": 0.67}}, {"species": "Cp", "name": "cyclopentadienyl radical", "spins": {"Cp": "doublet", "Cp⁺": "triplet", "Cp⁻": "singlet"}, "in_ωB97M-V_eV": {"adiabatic ionisation energy": 8.32, "adiabatic electron affinity": 1.78}}], "thresholds": [{"bond dissociation energy at 0 K": "TiCpH → TiH + Cp", "eV": {"ωB97M-V": 4.37, "PBE0-D3(BJ)": 4.26, "r²SCAN-D4": 4.16, "B2GP-PLYP-D3(BJ)": 4.5, "CCSD(T)": 4.69}, "agreement": "They agree on its sign, and span 0.53 eV (12% of ωB97M-V's).", "of_which_eV": {"zero-point": -0.17, "spin–orbit": 0.0}}, {"dissociative ionisation": "e⁻ + TiCpH → TiH⁺ + Cp + 2 e⁻", "eV": {"ωB97M-V": 10.87, "PBE0-D3(BJ)": 10.96, "r²SCAN-D4": 11.01, "B2GP-PLYP-D3(BJ)": 11.02, "CCSD(T)": 11.26}, "agreement": "They agree on its sign, and span 0.39 eV (4% of ωB97M-V's).", "of_which_eV": {"zero-point": -0.15, "spin–orbit": 0.0}, "dissociation_energy_of_TiCpH⁺_into_these_in_ωB97M-V_eV": 4.25}, {"dissociative ionisation": "e⁻ + TiCpH → TiH + Cp⁺ + 2 e⁻", "eV": {"ωB97M-V": 12.69, "PBE0-D3(BJ)": 12.51, "r²SCAN-D4": 12.36, "B2GP-PLYP-D3(BJ)": 12.69, "CCSD(T)": 13.09}, "agreement": "They agree on its sign, and span 0.73 eV (6% of ωB97M-V's).", "of_which_eV": {"zero-point": -0.09, "spin–orbit": 0.0}, "dissociation_energy_of_TiCpH⁺_into_these_in_ωB97M-V_eV": 6.07}, {"dissociative attachment": "e⁻ + TiCpH → TiH⁻ + Cp", "eV": {"ωB97M-V": 3.7, "PBE0-D3(BJ)": 3.7, "r²SCAN-D4": 3.62, "B2GP-PLYP-D3(BJ)": 3.87, "CCSD(T)": 3.86}, "agreement": "They agree on its sign, and span 0.25 eV (7% of ωB97M-V's).", "of_which_eV": {"zero-point": -0.18, "spin–orbit": 0.0}, "dissociation_energy_of_TiCpH⁻_into_these_in_ωB97M-V_eV": 3.87}, {"dissociative attachment": "e⁻ + TiCpH → TiH + Cp⁻", "eV": {"ωB97M-V": 2.59, "PBE0-D3(BJ)": 2.53, "r²SCAN-D4": 2.47, "B2GP-PLYP-D3(BJ)": 2.66, "CCSD(T)": 2.88}, "agreement": "They agree on its sign, and span 0.41 eV (16% of ωB97M-V's).", "of_which_eV": {"zero-point": -0.16, "spin–orbit": 0.0}, "dissociation_energy_of_TiCpH⁻_into_these_in_ωB97M-V_eV": 2.76}, {"ion pair": "e⁻ + TiCpH → TiH⁺ + Cp⁻ + e⁻", "eV": {"ωB97M-V": 9.09, "PBE0-D3(BJ)": 9.23, "r²SCAN-D4": 9.32, "B2GP-PLYP-D3(BJ)": 9.19, "CCSD(T)": 9.45}, "agreement": "They agree on its sign, and span 0.36 eV (4% of ωB97M-V's).", "of_which_eV": {"zero-point": -0.15, "spin–orbit": 0.0}}]}, {"parts": [{"species": "TiCp", "name": "(cyclopentadienyl)titanium", "spins": {"TiCp": "quartet", "TiCp⁺": "triplet", "TiCp⁻": "triplet"}, "in_ωB97M-V_eV": {"adiabatic ionisation energy": 5.41, "adiabatic electron affinity": 0.54}}, {"species": "H", "name": "hydrogen atom", "spins": {"H": "doublet", "H⁺": "singlet", "H⁻": "singlet"}, "in_ωB97M-V_eV": {"adiabatic ionisation energy": 13.45, "adiabatic electron affinity": 0.76}}], "thresholds": [{"bond dissociation energy at 0 K": "TiCpH → TiCp + H", "eV": {"ωB97M-V": 3.26, "PBE0-D3(BJ)": 3.03, "r²SCAN-D4": 3.08, "B2GP-PLYP-D3(BJ)": 3.1, "CCSD(T)": 3.2}, "agreement": "They agree on its sign, and span 0.23 eV (7% of ωB97M-V's).", "of_which_eV": {"zero-point": -0.12, "spin–orbit": 0.0}}, {"dissociative ionisation": "e⁻ + TiCpH → TiCp⁺ + H + 2 e⁻", "eV": {"ωB97M-V": 8.67, "PBE0-D3(BJ)": 8.53, "r²SCAN-D4": 8.61, "B2GP-PLYP-D3(BJ)": 8.63, "CCSD(T)": 8.78}, "agreement": "They agree on its sign, and span 0.25 eV (3% of ωB97M-V's).", "of_which_eV": {"zero-point": -0.11, "spin–orbit": 0.0}, "dissociation_energy_of_TiCpH⁺_into_these_in_ωB97M-V_eV": 2.05}, {"dissociative ionisation": "e⁻ + TiCpH → TiCp + H⁺ + 2 e⁻", "eV": {"ωB97M-V": 16.71, "PBE0-D3(BJ)": 16.67, "r²SCAN-D4": 16.68, "B2GP-PLYP-D3(BJ)": 16.68, "CCSD(T)": 16.8}, "agreement": "They agree on its sign, and span 0.13 eV (1% of ωB97M-V's).", "of_which_eV": {"zero-point": -0.12, "spin–orbit": 0.0}, "dissociation_energy_of_TiCpH⁺_into_these_in_ωB97M-V_eV": 10.09}, {"dissociative attachment": "e⁻ + TiCpH → TiCp⁻ + H", "eV": {"ωB97M-V": 2.72, "PBE0-D3(BJ)": 2.7, "r²SCAN-D4": 2.69, "B2GP-PLYP-D3(BJ)": 2.67, "CCSD(T)": 2.61}, "agreement": "They agree on its sign, and span 0.11 eV (4% of ωB97M-V's).", "of_which_eV": {"zero-point": -0.14, "spin–orbit": 0.0}, "dissociation_energy_of_TiCpH⁻_into_these_in_ωB97M-V_eV": 2.89}, {"dissociative attachment": "e⁻ + TiCpH → TiCp + H⁻", "eV": {"ωB97M-V": 2.49, "PBE0-D3(BJ)": 2.45, "r²SCAN-D4": 2.4, "B2GP-PLYP-D3(BJ)": 2.6, "CCSD(T)": 2.48}, "agreement": "They agree on its sign, and span 0.20 eV (8% of ωB97M-V's).", "of_which_eV": {"zero-point": -0.12, "spin–orbit": 0.0}, "dissociation_energy_of_TiCpH⁻_into_these_in_ωB97M-V_eV": 2.67}, {"ion pair": "e⁻ + TiCpH → TiCp⁺ + H⁻ + e⁻", "eV": {"ωB97M-V": 7.9, "PBE0-D3(BJ)": 7.95, "r²SCAN-D4": 7.93, "B2GP-PLYP-D3(BJ)": 8.12, "CCSD(T)": 8.06}, "agreement": "They agree on its sign, and span 0.22 eV (3% of ωB97M-V's).", "of_which_eV": {"zero-point": -0.11, "spin–orbit": 0.0}}]}], "notes": ["In ωB97M-V the lowest dissociative ionisation here is e⁻ + TiCpH → TiCp⁺ + H + 2 e⁻, at 8.67 eV. It's the lowest in the other methods too.", "In ωB97M-V the lowest dissociative attachment here is e⁻ + TiCpH → TiCp + H⁻, at 2.49 eV. It's the lowest in the other methods too."]}, "structures": [{"species": "TiCpH", "spin": "triplet", "⟨S²⟩_in_ωB97M-V": 2.0, "spins_relaxed": ["singlet", "triplet"], "electronic_energies_of_other_low_spins_over_this_one_eV": {"singlet": {"ωB97M-V": 0.31, "PBE0-D3(BJ)": 0.33, "r²SCAN-D4": 0.36, "B2GP-PLYP-D3(BJ)": 0.36, "note": "This is a mixture of spins (⟨S²⟩ is 0.98 in ωB97M-V), so the pure singlet's gap may differ much. It's probably about twice as large."}}, "starts_relaxed": {"by the learned potential": 50, "by DFT": 2}, "in_ωB97X-D3(BJ)": {"parts": [{"part": "Ti", "count": 1, "Hirshfeld_charge_e": 0.34, "Hirshfeld_spin": 1.83}, {"part": "Cp", "count": 1, "distances_Å": {"Ti–C": [2.323, 2.34, 2.358, 2.386, 2.397]}, "Hirshfeld_charge_e": -0.11, "Hirshfeld_spin": 0.17}, {"part": "H", "count": 1, "distances_Å": {"Ti–H": 1.83}, "Hirshfeld_charge_e": -0.24, "Hirshfeld_spin": 0.0}], "angles_degrees": {"Cp–Ti–H": [174]}, "zero_point_energy_eV": 2.395, "atoms_Å": "Ti 0.000 0.000 0.000; C -2.190 -0.204 0.749; C -1.633 -1.507 0.789; C -0.605 -1.513 1.758; C -0.521 -0.221 2.318; C -1.499 0.592 1.697; H -3.011 0.118 0.124; H -1.944 -2.351 0.189; H 0.020 -2.357 2.015; H 0.174 0.094 3.084; H -1.695 1.632 1.920; H 1.010 0.594 -1.405"}}, {"species": "TiCpH⁺", "spin": "doublet", "⟨S²⟩_in_ωB97M-V": 0.76, "spins_relaxed": ["doublet", "quartet"], "starts_relaxed": {"by the learned potential": 36, "by DFT": 5}, "in_ωB97X-D3(BJ)": {"parts": [{"part": "Ti", "count": 1, "Hirshfeld_charge_e": 0.82, "Hirshfeld_spin": 0.99}, {"part": "Cp", "count": 1, "distances_Å": {"Ti–C": [2.257, 2.279, 2.283, 2.32, 2.323]}, "Hirshfeld_charge_e": 0.33, "Hirshfeld_spin": 0.04}, {"part": "H", "count": 1, "distances_Å": {"Ti–H": 1.713}, "Hirshfeld_charge_e": -0.15, "Hirshfeld_spin": -0.02}], "angles_degrees": {"Cp–Ti–H": [178]}, "zero_point_energy_eV": 2.459, "atoms_Å": "Ti 0.000 0.000 0.000; C -2.133 -0.186 0.715; C -1.561 -1.489 0.734; C -0.520 -1.495 1.697; C -0.443 -0.204 2.271; C -1.436 0.608 1.667; H -2.958 0.139 0.095; H -1.869 -2.329 0.124; H 0.119 -2.336 1.937; H 0.265 0.114 3.025; H -1.630 1.649 1.892; H 1.030 0.499 -1.275"}}, {"species": "TiCpH⁻", "spin": "quartet", "⟨S²⟩_in_ωB97M-V": 3.75, "spins_relaxed": ["doublet", "quartet"], "electronic_energies_of_other_low_spins_over_this_one_eV": {"doublet": {"ωB97M-V": 0.12, "PBE0-D3(BJ)": 0.21, "r²SCAN-D4": 0.28, "B2GP-PLYP-D3(BJ)": 0.21, "note": "This is a mixture of spins (⟨S²⟩ is 1.61 in ωB97M-V), so the pure doublet's gap may differ much."}}, "starts_relaxed": {"by the learned potential": 36, "by DFT": 4}, "in_ωB97X-D3(BJ)": {"parts": [{"part": "Ti", "count": 1, "Hirshfeld_charge_e": -0.13, "Hirshfeld_spin": 2.48}, {"part": "Cp", "count": 1, "distances_Å": {"Ti–C": [2.361, 2.361, 2.361, 2.361, 2.361]}, "Hirshfeld_charge_e": -0.57, "Hirshfeld_spin": 0.51}, {"part": "H", "count": 1, "distances_Å": {"Ti–H": 1.921}, "Hirshfeld_charge_e": -0.29, "Hirshfeld_spin": 0.01}], "angles_degrees": {"Cp–Ti–H": [180]}, "zero_point_energy_eV": 2.34, "atoms_Å": "Ti 0.000 0.000 0.000; C -0.786 -1.654 1.490; C -0.406 -0.526 2.265; C -1.261 0.553 1.917; C -2.169 0.093 0.927; C -1.876 -1.272 0.663; H -0.334 -2.636 1.532; H 0.385 -0.499 3.002; H -1.235 1.547 2.343; H -2.956 0.675 0.466; H -2.399 -1.911 -0.035; H 1.231 0.531 -1.375"}}], "notes_on_the_results": {"doubts": ["ωB97M-V is 0.40 eV from CCSD(T) for e⁻ + TiCpH → TiH + Cp⁺ + 2 e⁻ (and over 0.35 eV for 2 more thresholds), so the main value is unsure.", "The doublet of TiCpH⁻ lies too close to its quartet to be sure of its spin.", "The doublet of TiCp lies too close to its quartet to be sure of its spin.", "The methods disagree on the spin of TiCp⁻: the quintet is lower in PBE0-D3(BJ) and r²SCAN-D4, by up to 0.15 eV. The relaxed TiCp⁻ is taken as the triplet in every method.", "In r²SCAN-D4, TiCp⁻ slid away from the electronic state that it started in.", "TiCpH⁻ holds its electron so weakly that more diffuse functions might bind it markedly more."]}, "run_times": ["search over shapes, conformers and spins, with the learned potential OrbMol-v2, 2 runs (11 to 12 atoms): 21 to 39 s each on 4 vCPUs (AMD EPYC, Intel Xeon).", "ωB97X-D3(BJ) relaxations of a neutral species, with its vibrations, and its single points in four functionals and with spin–orbit coupling, and its ions at that structure, its Hartree–Fock orbitals and its dipole in small fields, in PySCF, 2 runs (11 to 12 atoms): 1,520 to 1,862 s each on 8 vCPUs (AMD EPYC).", "CCSD(T) in a quadruple-zeta basis, in PySCF, 12 runs (11 to 12 atoms): 770 to 1,972 s each on 16 vCPUs (AMD EPYC).", "search over the ions' shapes, conformers and spins, with the learned potential OrbMol-v2, 3 runs (10 to 12 atoms): 28 to 56 s each on 4 vCPUs (AMD EPYC, Intel Xeon).", "ωB97X-D3(BJ) relaxations of a cation, with its vibrations, and its single points in four functionals and with spin–orbit coupling, in PySCF, 2 runs (11 to 12 atoms): 994 to 1,428 s each on 8 vCPUs (AMD EPYC).", "ωB97X-D3(BJ) relaxations of an anion, with its vibrations, and its single points in four functionals and with spin–orbit coupling, in PySCF, 2 runs (11 to 12 atoms): 1,742 to 2,276 s each on 8 vCPUs (AMD EPYC, Intel Xeon).", "ωB97X-D3(BJ) relaxations of a neutral species, with its vibrations, and its single points in four functionals and with spin–orbit coupling, and its ions at that structure, its Hartree–Fock orbitals and its dipole in small fields, in PySCF, 3 runs (1 to 10 atoms): 6 to 519 s each on 4 vCPUs (AMD EPYC).", "CCSD(T) in a quadruple-zeta basis, in PySCF, 6 runs (1 to 2 atoms): 4 to 33 s each on 4 vCPUs (AMD EPYC).", "ωB97X-D3(BJ) relaxations of a cation, with its vibrations, and its single points in four functionals and with spin–orbit coupling, in PySCF, 3 runs (1 to 10 atoms): 4 to 537 s each on 4 vCPUs (AMD EPYC).", "ωB97X-D3(BJ) relaxations of an anion, with its vibrations, and its single points in four functionals and with spin–orbit coupling, in PySCF, 3 runs (1 to 10 atoms): 4 to 441 s each on 4 vCPUs (AMD EPYC).", "CCSD(T) in a quadruple-zeta basis, in PySCF, 3 runs (10 atoms): 145 to 487 s each on 8 vCPUs (AMD EPYC, Intel Xeon)."]}